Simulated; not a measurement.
{"formula": "Hg2TeS", "space_group": "P-4m2", "property": "surface energy and work function", "of": {"face": "(1 0 0)", "terminations": ["HgTe, with HgS at 2.20 Å beneath it as cut", "HgS, with HgTe at 2.20 Å beneath it as cut"]}, "method": {"name": "r²SCAN+rVV10 on a slab", "program": "dft", "known_error": "In our r²SCAN tests, work functions were 0.2 eV too low on average and up to 0.7 (37 faces of 16 crystals), and five elements' mean surface energies within 21% of measurement; compounds' are untested."}, "notes": ["The surface stress is rough: in our test on one face of a metal, it went from 0.8 to 1.9 N/m with the mesh and the thickness.", "The cut breaks 3.7 Hg–S (2.60 Å) and 3.7 Hg–Te (2.79 Å) bonds per nm², for the two new faces together.", "The slab's two sides differ, so its energy and stress are their means, and any pair of numbers is in the order of the terminations.", "The slab is bare and stoichiometric. A learned potential (PET-OMat) chose its cut and starting positions, from which r²SCAN+rVV10 relaxed it, with its middle held. A reconstruction may have been missed, and no other thickness was tried.", "The values leave out spin–orbit coupling."], "caution": "Some of these results are doubtful; see the notes after them.", "structure": {"cell": {"a": 4.406, "c": 6.179}, "sites": [["Hg", "2g", 0, 0.5, 0.278], ["Te", "1a", 0, 0, 0], ["S", "1c", 0.5, 0.5, 0.5]], "relaxed_in": "r²SCAN+rVV10", "starting_structure": "a calculated one from the Open Quantum Materials Database", "slab": {"atoms": 16, "thickness_A": 17.6, "surface_cell": {"a": 4.41, "b": 6.18, "gamma": 90.0}}}, "values": {"mean_surface_energy_J_per_m2": 0.27, "work_function_eV": [5.02, 5.24], "mean_tensile_surface_stress_averaged_over_directions_N_per_m": 0.3, "outer_atoms_move_out_from_slab_middle_A": [{"Hg": -0.7, "Te": 0.33}, {"Hg": -0.41, "S": 0.02}]}, "ground_state": {"method": "r²SCAN+rVV10", "program": "dft", "energy_above_hull_meV_per_atom": 53, "magnetic_order": "none"}, "notes_on_the_results": {"notes": ["The slab has a gap of 0.19 eV, at whose middle the Fermi level is taken.", "The atoms of so soft a crystal can stay where the learned potential left them, with forces under the limit, so the outer atoms' moves are unsure.", "Another cut of this face gives 0.37 J/m².", "The remaining notes are on the crystal's structure and ground state.", "Another structure of this formula, one from Alexandria in space group I-42d, lies 18 meV per atom below the crystal.", "The ground state's bands, in r²SCAN+rVV10, touch or overlap only slightly, and that functional can close a real gap."]}, "run_times": {"this_property": ["The learned potential PET-OMat, first guess at the structure, which DFT may not use (4 atoms): 9 s on 4 vCPUs (AMD EPYC).", "The learned potential PET-OMat, screening and relaxations of candidate slabs, 3 runs (at most 112 atoms): from 42 s (1 face) to 3.5 min (12 faces) on 16 vCPUs, summing to 5.2 min.", "r²SCAN+rVV10 relaxation in a fixed cell, 4 runs (cell with vacuum): from 33 s (16 atoms, 54 k-points, 4 steps) to 1.8 min (32 atoms, 30 k-points, 7 steps) on 16 vCPUs (AMD EPYC), summing to 4.1 min.", "r²SCAN+rVV10 single point, 6 runs: from 11 s (8 atoms, 891 k-points) to 86 s (32 atoms, 63 k-points, cell with vacuum) on 16 vCPUs (AMD EPYC), summing to 3.9 min.", "r²SCAN+rVV10 single point, 2 runs (4 atoms): 31 s (1,755 k-points) and 57 s (1,701 k-points) on 4 vCPUs (AMD EPYC).", "r²SCAN+rVV10 single point with band energies, 4 runs (cell with vacuum): from 35 s (16 atoms, 117 k-points, bands at 26 k-points) to 2.1 min (32 atoms, 63 k-points, bands at 20 k-points) on 16 vCPUs (AMD EPYC), summing to 4.4 min.", "Together these used 4.8 vCPU-hours.", "These runs were for 4 cuts of its faces together."]}}